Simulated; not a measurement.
{"formula": "Sc2WRu3", "space_group": "P-3m1", "property": "relaxed structure and formation energy", "method": {"name": "r²SCAN", "program": "dft", "known_error": "On alloys and other crystals with few anions or none in our tests, it missed measured formation enthalpies by 0.05 eV per atom and volumes by 1.5% on average. Its competing phases and elements may have used any of our builds. Put on one zero, their energies agreed within 0.13 meV per atom in nine of ten, but about one magnetic run in fifty ended in another state."}, "notes": ["A learned potential took the relaxation's first steps, and DFT finished it. No distortion of lower symmetry was looked for, except any that an order of spins or orbitals brings, so the crystal may be unstable against one.", "The values with spin–orbit coupling rest on a further run, with no atom moved. All the others leave it out.", "The hull is built from a list of measured and predicted phases of these elements, in the same method. Most of those were relaxed by a learned potential and then loosely by DFT, which in a few left the potential's cell as it was.", "In our tests the cohesive energies of 22 transition metals missed by 0.4 eV per atom on average, and a compound carries its elements' errors in proportion.", "The states at the Fermi level are averaged over about 0.1 eV.", "A label such as Ru1 counts that element's sites, in the structure's order.", "The formation energy is relative to hcp Sc (ferromagnetic in r²SCAN, unlike the real metal; the moments lower that metal by about 40 meV per Sc atom), bcc W and hcp Ru."], "caution": "Some of these results are doubtful; see the notes after them.", "structure": {"cell": {"a": 4.452, "c": 5.465}, "sites": [["Sc", "2d", "1/3", "2/3", 0.3371], ["W", "1a", 0, 0, 0], ["Ru", "1b", 0, 0, 0.5], ["Ru", "2d", "1/3", "2/3", 0.848]], "relaxed_in": "r²SCAN", "before_relaxation": {"source": "a guess, made by putting other elements into another crystal's structure, and relaxing or resizing it with learned potentials", "space_group": "P-3m1", "cell": {"a": 4.471, "c": 5.473}, "sites": [["Sc", "2d", "1/3", "2/3", 0.3391], ["W", "1a", 0, 0, 0], ["Ru", "1b", 0, 0, 0.5], ["Ru", "2d", "1/3", "2/3", 0.8502]]}}, "values": {"formation_energy_eV_per_atom": -0.481, "energy_above_hull_meV_per_atom": 6, "cohesive_energy_eV_per_atom": 6.3, "band_gap_eV": 0.0, "states_at_fermi_level_per_eV_per_atom": 0.22, "unenhanced_sommerfeld_coefficient_mJ_per_K2_per_mol_of_atoms": 0.51, "density_g_per_cm3": 10.21, "volume_Å3_per_atom": 15.63, "magnetic_order": "none", "formation_energy_with_spin_orbit_eV_per_atom": -0.477, "band_gap_with_spin_orbit_eV": 0.0, "states_at_fermi_level_with_spin_orbit_per_eV_per_atom": 0.22, "dimensions_of_bonding": 3, "is_polar": false, "nearest_neighbours_Å": {"Sc–Ru": 2.67, "W–Ru": 2.7}, "neighbours": {"Sc": "8 Ru at 2.67 to 2.79 Å, 3 Sc at 3.13 Å and 3 W at 3.16 Å", "W": "8 Ru (6 at 2.70 and 2 at 2.73 Å) and 6 Sc at 3.16 Å", "Ru1": "6 Sc at 2.72 Å, 2 W at 2.73 Å and 6 Ru at 3.20 Å", "Ru2": "5 Sc (1 at 2.67, 3 at 2.76 and 1 at 2.79 Å), 3 W at 2.70 Å and 6 Ru (3 at 3.06 and 3 at 3.20 Å)"}, "lowest_mixture_of_other_formulas": [{"formula": "Sc3WRu4", "space_group": "R-3m", "share_of_atoms": 0.889, "formation_energy_eV_per_atom": -0.544, "structure_is_by_analogy": true}, {"formula": "WRu3", "space_group": "P6_3/mmc", "share_of_atoms": 0.074, "formation_energy_eV_per_atom": -0.051, "structure_is_from": "the Materials Project"}, {"formula": "W", "share_of_atoms": 0.037}], "energy_above_that_mixture_meV_per_atom": 6}, "notes_on_the_results": {"notes": ["Learned potentials relaxed some other structures of this formula and put them higher, and DFT didn't calculate them, so one may still be lower. The nearest is in space group Cmmm, and is estimated to lie about 5 meV per atom higher.", "The relaxed crystal is itself among the listed phases, one built by analogy with a form of PaSc₂Ru₃.", "No lower state came from starting with parallel or opposed spins.", "Its electrons could fill whole bands, but these overlap the next by at least 1.31 eV."]}, "run_times": {"relaxation_and_ground_state": ["The learned potential PET-MAD, first guess at the structure, which DFT may not use (6 atoms): 10 s on 4 vCPUs (Intel Xeon).", "r²SCAN single point, 9 runs: from 9 s (6 atoms, 448 k-points, light settings) to 28 s (12 atoms, 243 k-points, spin-polarised, light settings) on 4 vCPUs (Intel Xeon), summing to 2.1 min.", "r²SCAN single point, 2 runs (12 atoms, spin-polarised, light settings): 11 s (256 k-points) and 18 s (224 k-points) on 16 vCPUs (Intel Xeon).", "r²SCAN relaxation (6 atoms, 525 k-points, 6 steps): 21 s on 4 vCPUs (Intel Xeon).", "r²SCAN single point with band energies (6 atoms, 525 k-points, bands at 231 k-points): 25 s on 4 vCPUs (Intel Xeon).", "r²SCAN single point with density of states (6 atoms, 243 k-points, 1,944-point k-mesh for the density of states): 15 s on 4 vCPUs (Intel Xeon).", "r²SCAN+SOC single point with density of states (6 atoms, 243 k-points, 1,944-point k-mesh for the density of states): 13 s on 16 vCPUs (Intel Xeon).", "Together these used 24 vCPU-minutes."]}}